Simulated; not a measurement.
{"formula": "Sr2Pt3GaSi4", "space_group": "P-4m2", "property": "electric field gradients and quadrupole couplings", "method": {"name": "r²SCAN", "program": "dft", "known_error": "These runs use's own PAW data, which differ from the ground state's."}, "notes": ["The gradients are for atoms at rest. Vzz is the tensor's principal value of largest size. A coupling is the size of eQVzz/h, for the isotope's tabulated quadrupole moment Q (Stone, IAEA, INDC(NDS)-0833, 2021). A site's number counts its element's sites in the structure's order.", "Spin–orbit coupling is left out, which can move the gradients at and beside Pt. In our tests it moved some heavy elements' by next to nothing, and Bi's in Bi₂Se₃ by over half."], "caution": "Some of these results are doubtful; see the notes after them.", "values": {"sites": {"Sr": {"Vzz_1e21_V_per_m2": 2.75, "asymmetry": 0.8, "isotope": "87Sr", "quadrupole_coupling_size_MHz": 20.3, "highest_NQR_line_MHz": 3.2}, "Pt1": {"Vzz_1e21_V_per_m2": -9.34, "asymmetry": 0.0, "Vzz_axis": "along c"}, "Pt2": {"Vzz_1e21_V_per_m2": -3.44, "asymmetry": 0.4, "Vzz_axis": "along c (towards a neighbouring Si)"}, "Ga": {"Vzz_1e21_V_per_m2": -6.73, "asymmetry": 0.0, "isotope": "69Ga", "quadrupole_coupling_size_MHz": 27.8, "highest_NQR_line_MHz": 13.9}, "Si1": {"Vzz_1e21_V_per_m2": -2.79, "asymmetry": 0.0}, "Si2": {"Vzz_1e21_V_per_m2": -2.24, "asymmetry": 0.0}, "Si3": {"Vzz_1e21_V_per_m2": 0.84, "asymmetry": 0.36}}}, "structure": {"cell": {"a": 4.271, "c": 10.139}, "sites": [["Sr", "2g", 0, 0.5, 0.2524], ["Pt", "1a", 0, 0, 0], ["Pt", "2g", 0, 0.5, 0.6188], ["Ga", "1b", 0.5, 0.5, 0], ["Si", "1c", 0.5, 0.5, 0.5], ["Si", "1d", 0, 0, 0.5], ["Si", "2g", 0, 0.5, 0.8617]], "relaxed_in": "r²SCAN", "starting_structure": "a calculated one from the Alexandria database"}, "ground_state": {"method": "r²SCAN", "program": "dft", "energy_above_hull_meV_per_atom": 12, "magnetic_order": "none"}, "notes_on_the_results": {"notes": ["At Pt1, a coarser mesh of k-points changes the gradient by 6%.", "At Pt2, a coarser mesh of k-points changes the gradient by 17%.", "By Löwdin's projections in the DFT code, Pt1's d orbitals hold 9.01 electrons, and dxy + dx²−y² − (dxz + dyz)/2 − dz² is +0.01, with z along the axis of Vzz; Pt2's d orbitals hold 8.94 electrons, and dxy + dx²−y² − (dxz + dyz)/2 − dz² is −0.05, with z along the axis of Vzz. These counts move charge from anions to cations, so they compare only between sites with like neighbours, and to about 0.03 electron. A positive imbalance makes Vzz more positive, but uneven p orbitals, which aren't counted, often outweigh it.", "The gradient at Pt1 and Pt2 is what is left of large parts that cancel.", "At Sr, Ga, Si1, Si2 and Si3, a coarser mesh of k-points may change the gradient by up to a quarter, or by 0.04 × 10²¹ V/m² where it is small.", "We haven't compared a gradient at Pt1 and Pt2 with measurement, so the known error doesn't cover it.", "Where the asymmetry is near 1, Vzz's sign and axis say little."]}, "run_times": {"this_property": ["r²SCAN single point with electric field gradients (10 atoms, 2,250 k-points): 2.9 min on 4 vCPUs (Intel Xeon).", "r²SCAN single point with electric field gradients on a coarser k-mesh as a check (10 atoms, 968 k-points): 60 s on 4 vCPUs (Intel Xeon).", "r²SCAN single point (10 atoms, 486 k-points): 29 s on 4 vCPUs (AMD EPYC).", "Together these used 18 vCPU-minutes."]}}